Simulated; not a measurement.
{"formula": "BeO", "space_group": "P6_3mc", "property": "point defect", "of": {"defect": "interstitial O"}, "method": {"name": "r²SCAN supercell at one k-point, searched from several starting structures in PBEsol, corrected for its size, and set against HSE06's band edges, with the energies of the states that are stable or nearly so from a larger supercell of 224 atoms", "program": "VASP 6.6.1, with our DFT code for the band edges and the permittivity, and pydefect 0.10.1 for the correction", "known_error": "This sort of defect wasn't checked systematically, but donors' levels deeper than 0.1 eV were 0.4 eV from measured ones on average, and anion vacancies' 0.6 eV; formation energies were 0.5 eV off for Schottky and Frenkel pairs, nearly all in halides, and a like calculation of neutral oxygen vacancies was 0.8 eV off; those tests had no larger supercell."}, "notes": ["Charges from +2 to −2 were calculated, in a supercell of 104 atoms whose images lie 9.7 Å apart. There, at one mean-value k-point, away from Γ, VASP relaxed 16 defect structures with PBEsol, and then, with r²SCAN, the best at each charge that the defect held. A relaxation stops, often at its first step in the second functional, once it is predicted to gain under 4 meV more in the first or 8 meV in the second, and that gain is counted. One that runs out of steps may have up to 50 meV left. The size correction (after Kumagai and Oba) uses a static permittivity of 6.7 to 7.5 by axis.", "Each charge's spin was chosen in PBEsol, at a k-point that splits degenerate levels, so a higher one may be the true one. Only the nearest neighbours are listed, so longer bonds may be left out. HSE06 often makes so wide a gap too narrow, by a few tenths of an eV or, in the widest, by over 2 eV, so levels may lie further from one edge or both than is given, and one just inside the true gap may be missed. The edges' error also passes into the formation energies of charged states, and of those with a shallow or localised carrier.", "The remaining notes are on the crystal's structure and ground state.", "The gap in r²SCAN is typically 20 to 30% too narrow, by our tests."], "caution": "Some of these results are doubtful; see the notes after them.", "values": {"host_band_gap_eV": 9.57, "stable_charges": [1, 0, -2], "further_charges_may_be_stable": true, "transition_levels": [{"charges": "+1/0", "above_valence_band_eV": 1.34, "below_conduction_band_eV": 8.24}, {"charges": "0/-2", "above_valence_band_eV": 5.68, "below_conduction_band_eV": 3.89}], "formation_energy_with_fermi_level_at_valence_band_top_eV": {"+1": 3.64, "0": 4.98, "-1": 10.72, "-2": 16.34}, "formation_energy_with_fermi_level_in_mid_gap_eV": 4.98, "growth_for_these_energies": {"favours_the_defect": "most", "chemical_potentials_from_elements_at_0_K_eV": {"O": -1.1}, "in_equilibrium_with": ["O₂ gas at 1000 K and 1 bar"]}, "opposite_growth": {"chemical_potentials_from_elements_at_0_K_eV": {"O": -5.96}, "in_equilibrium_with": ["elemental Be"], "adds_to_formation_energy_eV": 4.86}, "unpaired_electrons": {"+1": 1, "0": 0, "-2": 0}, "capture_of_a_carrier": {"charge_before": -2, "captures": "hole", "zero_phonon_line_eV": 5.62, "relaxation_energy_eV": null, "mean_phonon_energy_meV": null, "huang_rhys_factor": null, "classical_barrier_to_nonradiative_capture_eV": null, "emission_peak_if_radiative_eV": null, "emission_width_at_300_K_eV": null}}, "structure": {"cell": {"a": 2.691, "c": 4.37}, "sites": [["Be", "2b", "1/3", "2/3", 0], ["O", "2b", "1/3", "2/3", 0.3777]], "relaxed_in": "r²SCAN", "starting_structure": "a measured one from the Crystallography Open Database"}, "ground_state": {"method": "r²SCAN", "program": "our DFT code", "energy_above_hull_meV_per_atom": 0, "magnetic_order": "none"}, "notes_on_the_results": {"notes": ["Aligned by the mean electrostatic potential, HSE06's valence-band top lies 0.88 eV below r²SCAN's, and its conduction-band bottom 0.12 eV above r²SCAN's, whose gap is 8.58 eV with the supercell's settings. Unless it is said below, a deep level stays put while those edges move, so its depth changes by that edge's shift.", "With r²SCAN, VASP also relaxed the states that are stable or nearly so in a larger supercell, of 224 atoms whose images lie 12.5 Å apart, and corrected them likewise. That changed their energies by −0.21 eV at +2, −0.08 eV at +1, −0.07 eV at 0, −0.11 eV at −1 and −0.12 eV at −2. The results include those changes, while the structures, the relaxation that follows a capture and any other state's energy are the first cell's. Counting from the valence-band top, the first cell alone gave (+1/0) at 1.33 eV; (0/−2) at 5.71 eV.", "The level (0/−2) takes more than one electron at once, but there the charge −1 lies 0.06 eV higher, so near that a negative U isn't shown.", "At a charge of −2, it has 6 Be at 1.62 to 1.92 Å. At a charge of 0, it has 1 O at 1.39 Å and 2 Be at 1.53 to 1.57 Å. At a charge of +1, with one unpaired electron and 67% of the atoms' spin on two O, it has 1 O at 1.32 Å.", "From its element at 0 K, whatever else that would form, it costs 1.10 eV less.", "At a charge of −2 the defect can capture a hole from the valence-band top, which frees 5.62 eV. The energy that the atoms then give to phonons is too sensitive to the small forces that were left on the initial structure, so it isn't given, and nor is what follows from it. Any error in HSE06's gap passes into these energies. This capture is at the level (−1/−2), 5.62 eV above the valence-band top and 3.95 eV below the conduction-band bottom. That isn't among the levels above, since the state at a charge of −1 seems to miss being stable by 0.06 eV (which isn't settled) where it comes nearest. In that state, with one unpaired electron and 87% of the atoms' spin on two O, it has 3 Be at 1.50 to 1.67 Å, and one O atom has moved 0.8 Å away from it. The hole is taken from its band's edge, though by this method it first traps itself in this crystal, by 0.62 eV, which would lower the zero-phonon line by as much.", "This method gives each carrier all of its band edge's move from r²SCAN to HSE06, or none of it, though a carrier may really take a part. Carriers that several atoms near the defect share, or that spread widely only in the larger supercell, are given none, which may leave the calculated state too low at a charge of +2 and +1. So the energy at a charge of +2 turns on that, and isn't settled.", "These numbers aren't settled, and are only for information. With the Fermi level at the valence-band top, the formation energy came out at 3.68 eV at a charge of +2.", "O₂ is taken as no richer than at 1000 K and 1 bar, and all else is at 0 K. With the Fermi level less than 1.40 eV below the conduction-band bottom its energy is below zero, so it would form until it had pushed the Fermi level back."]}, "run_times": {"this_property": ["Our DFT code, r²SCAN single point (4 atoms, 486 k-points): 7 s on 4 vCPUs (Intel Xeon Platinum 8259CL).", "Our DFT code, HSE06 single point (4 atoms, 245 k-points): 2 s on 16 vCPUs (AMD EPYC).", "Our DFT code, r²SCAN single point with band energies (4 atoms, 847 k-points, bands at 4 k-points): 4 s on 4 vCPUs (AMD EPYC).", "Our DFT code, r²SCAN DFPT Γ-point phonons, permittivity and Born charges with their ground state (4 atoms, 486 k-points, 486-point k-mesh for the density and further k-points of its own for the field's response): 9 s on 4 vCPUs (AMD EPYC).", "pydefect, finite-size charge corrections, 21 runs: 2 to 3 s each on 4 vCPUs (AMD EPYC), summing to 54 s.", "Its runs, timed or not, include those on the perfect crystal, and any on an element, but not those behind its hull of competing phases."]}}